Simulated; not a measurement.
{"formula": "CaNi2P2", "space_group": "I4/mmm", "property": "vacancy", "of": {"defect": "Ca vacancy", "charge": 0}, "method": {"name": "r²SCAN supercell, relaxed in a fixed cell", "program": "dft", "known_error": "In 25 pure metals the vacancy's energy was 0.3 eV from the measured one on average and up to 1.1 eV off; no alloy or metallic compound was checked, and of magnetic compounds only two oxides, whose O vacancies were 0.3 and 0.9 eV too high."}, "notes": ["It is in a supercell of 60 atoms that repeats every 9.5 Å.", "In the compound the chemical potential of Ca is at most its element's, and wherever it is lower, the vacancy costs less by as much."], "values": {"formation_energy_with_its_atom_put_in_its_element_eV": 3.33, "the_same_with_no_atom_moved_eV": 3.4, "element_as": "fcc Ca (space group Fm-3m)", "change_of_net_moment_muB": 0.0}, "structure": {"cell": {"a": 3.891, "c": 9.31}, "sites": [["Ca", "2a", 0, 0, 0], ["Ni", "4d", 0, 0.5, 0.25], ["P", "4e", 0, 0, 0.3751]], "relaxed_in": "r²SCAN", "starting_structure": "a calculated one from the Materials Project"}, "ground_state": {"method": "r²SCAN", "program": "dft", "energy_above_hull_meV_per_atom": 0, "magnetic_order": "none"}, "notes_on_the_results": {"notes": ["Relaxing moves the nearest atoms: 10 P by 0.03 Å inwards on average; 8 Ni by 0.02 Å inwards.", "A learned potential (PET-OMat) gave DFT its first guess, and found no other low minimum by pushing the atoms around this vacancy."]}, "run_times": {"this_property": ["The learned potential PET-OMat, relaxations of a supercell with a vacancy (59 atoms, 1 defect position): 27 s on 16 vCPUs (AMD EPYC).", "r²SCAN relaxation in a fixed cell, 2 runs (3×3×3 k-mesh, 4 steps): 40 s (60 atoms) and 42 s (59 atoms) on 16 vCPUs (AMD EPYC).", "r²SCAN single point, 4 runs (59 atoms): from 29 s (3×3×3 k-mesh) to 2.7 min (180 k-points) on 16 vCPUs (AMD EPYC), summing to 5.4 min.", "r²SCAN single point, 2 runs (5 atoms): 12 s (324 k-points) and 53 s (2,160 k-points) on 4 vCPUs (AMD EPYC).", "Together these used 2.0 vCPU-hours.", "Its runs, timed or not, include those on the perfect crystal, but not any shared ones behind its element's energy."]}}